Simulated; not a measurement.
{"formula": "TlNbOCl4", "space_group": "C2", "property": "electric field gradients and quadrupole couplings", "method": {"name": "r²SCAN+rVV10", "program": "dft", "known_error": "In our tests on 74 crystals, 83 quadrupole couplings of various elements lay typically 10% from the measured ones, and within 25% four times in five, though small ones can be far off."}, "notes": ["The gradients are for atoms at rest. Vzz is the tensor's principal value of largest size. A coupling is the size of eQVzz/h, for the isotope's tabulated quadrupole moment Q (Stone, IAEA, INDC(NDS)-0833, 2021). A site's number counts its element's sites in the structure's order.", "Spin–orbit coupling is left out, which can move the gradients at and beside Tl. In our tests it moved some heavy elements' by next to nothing, and Bi's in Bi₂Se₃ by over half.", "We haven't compared a gradient at Tl with measurement, so the known error doesn't cover it.", "The remaining notes are on the crystal's structure and ground state.", "The gap of a halide in r²SCAN+rVV10 is typically 25 to 35% too narrow, by our tests."], "values": {"sites": {"Tl": {"Vzz_1e21_V_per_m2": -2.46, "asymmetry": 0.77}, "Nb": {"Vzz_1e21_V_per_m2": -12.5, "asymmetry": 0.14, "isotope": "93Nb", "quadrupole_coupling_size_MHz": 96.4, "highest_NQR_line_MHz": 16.0}, "O": {"Vzz_1e21_V_per_m2": -1.77, "asymmetry": 0.23, "isotope": "17O", "quadrupole_coupling_size_MHz": 1.09, "highest_NQR_line_MHz": 0.325}, "Cl1": {"Vzz_1e21_V_per_m2": 7.23, "asymmetry": 0.56, "Vzz_axis": "towards a neighbouring Nb", "isotope": "35Cl", "quadrupole_coupling_size_MHz": 14.3, "highest_NQR_line_MHz": 7.51}, "Cl2": {"Vzz_1e21_V_per_m2": 7.73, "asymmetry": 0.51, "Vzz_axis": "towards a neighbouring Nb", "isotope": "35Cl", "quadrupole_coupling_size_MHz": 15.3, "highest_NQR_line_MHz": 7.96}}}, "structure": {"cell": {"a": 12.038, "b": 3.981, "c": 7.342, "beta": 108.69}, "sites": [["Tl", "2a", 0, 0, 0], ["Nb", "2b", 0, 0.4477, 0.5], ["O", "2b", 0, 0.0052, 0.5], ["Cl", "4c", 0.1428, 0.5146, 0.3397], ["Cl", "4c", 0.1498, 0.5144, 0.8059]], "relaxed_in": "r²SCAN+rVV10", "starting_structure": "a calculated one from the Open Quantum Materials Database"}, "ground_state": {"method": "r²SCAN+rVV10", "program": "dft", "energy_above_hull_meV_per_atom": 0, "magnetic_order": "none"}, "notes_on_the_results": {"notes": ["By Löwdin's projections, Cl1's p orbital along the axis of Vzz holds 1.70 electrons, and the two across it 1.82 each on average; Cl2's p orbital along the axis of Vzz holds 1.71 electrons, and the two across it 1.83 each on average. These counts move charge from anions to cations, so they compare only between sites with like neighbours, and to about 0.03 electron. In our tests an imbalance of under 0.2 electron followed the gradient poorly."]}, "run_times": {"this_property": ["r²SCAN+rVV10 single point with electric field gradients (7 atoms, 240 k-points): 31 s on 4 vCPUs (Intel Xeon).", "r²SCAN+rVV10 single point (7 atoms, 240 k-points): 37 s on 4 vCPUs (Intel Xeon).", "Together these used 4.5 vCPU-minutes."]}}